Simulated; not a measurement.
{"formula": "TlMn2Br6", "space_group": "P-31m", "property": "Bader charges", "method": {"name": "r²SCAN+U+rVV10 (U = 1.7 eV on Mn), with Bader's analysis of the density", "program": "our DFT code", "known_error": "In our tests on over 100 crystals, our DFT code's and VASP's mean charges of an element differed by 0.01 e in the median, and by about 0.3 e at most, in perchlorates, where our DFT code's match a calculation with all the electrons."}, "notes": ["Sites are numbered by element in the order of the structure's list, and are given only where an element's atoms differ by 0.05 e or more.", "A Bader charge is not an oxidation state: in a salt it's usually smaller, and in an alloy it also counts how the atoms share the space.", "Our own script averages the atoms' charges, and gives any maximum of the density on a bond between two like atoms of a non-metal or metalloid to those atoms.", "The values leave out spin–orbit coupling.", "The remaining notes are on the crystal's structure and ground state.", "In our tests on five chlorides and bromides, the gap in r²SCAN with a U was up to 1.5 eV too narrow.", "r²SCAN+U+rVV10 can choose the wrong magnetic order, or give one to a crystal that really has none."], "caution": "The crystal's structure or ground state is in some doubt; see the notes after the results.", "structure": {"cell": {"a": 6.855, "c": 13.157}, "sites": [["Tl", "1a", 0, 0, 0], ["Tl", "1b", 0, 0, 0.5], ["Mn", "4h", "1/3", "2/3", 0.2588], ["Br", "6k", 0.3452, 0, 0.3807], ["Br", "6k", 0.3681, 0, 0.8493]], "relaxed_in": "r²SCAN+U+rVV10 (U = 1.7 eV on Mn)", "starting_structure": "a calculated one from the Alexandria database"}, "values": {"mean_charges_e": {"Tl": 0.91, "Mn": 1.36, "Br": -0.61}, "charges_of_unlike_sites_e": {"Tl1": 0.74, "Tl2": 1.09, "Br1": -0.57, "Br2": -0.65}, "mean_basin_volumes_Å3": {"Tl": 26.6, "Mn": 12.2, "Br": 35.7}}, "ground_state": {"method": "r²SCAN+U+rVV10", "program": "our DFT code", "energy_above_hull_meV_per_atom": 55, "magnetic_order": "antiferromagnetic"}, "notes_on_the_results": {"notes": ["The remaining notes are on the crystal's structure and ground state.", "The crystal's relaxation began in space group P-31m with 9 atoms in the primitive cell, and didn't keep that symmetry.", "Against the structure on which the magnetic orders were first compared, the lowest one's relaxation strains the crystal by up to 1.6% and shifts atoms by up to 0.24 Å.", "The ground state's band edges weren't searched for again with spin–orbit coupling, so its gap with that may be too wide."]}, "run_times": {"this_property": ["Our DFT code, r²SCAN+U+rVV10 single point with Bader charges (36 atoms, 128 k-points, spin-polarised): 55 s on 16 vCPUs (AMD EPYC)."]}}